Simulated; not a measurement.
{"formula": "CaRh2Sn2", "space_group": "P4/nmm", "property": "orbital make-up of the electronic states", "method": {"name": "r²SCAN, with Löwdin's projections of the states", "program": "our DFT code", "known_error": "In our tests on 61 crystals, our DFT code and VASP agreed within 0.05 eV on a centre and 1 point on a share nine times in ten, but another choice of orbitals often changes a share by 10 to 60% of itself, and typically moves a centre by 0.1 eV, or by 0.3 for an early metal's d and 0.7 for a metal's p."}, "notes": ["Our DFT code projects the states on free atoms' orbitals, made orthogonal by Löwdin's method, and our own script averages over energy, so counts and shares are approximate.", "A shell's centre is the mean energy of the middle 80% of its filled states, over all its element's atoms, and its marks are the means around their 10% and 90% points. Its count includes its share of the bonds, so a formally empty shell has one too.", "Energies are from the Fermi level, and states are counted down to −12 eV, or −17 for Sn 5s and Sn 5p. A shell may have gaps between its marks, so its centre is a mean and needn't be a level. Weight in a distant band can pull a mark far out, and the centre too.", "Densities of states are of both spins, and are converged to about 5%, except beside narrow peaks and in dips. Those at the Fermi level are averaged over about 0.1 eV, so beside a steep edge they take in its tail.", "The rest of the states lies in shells that aren't named, such as most elements' outer s, or in no orbital, as between the atoms. Most metals' empty p shells aren't projected on, so their neighbours' counts and shares take in part of that weight.", "The empty d shell of Ca is projected on for the shares, and not for the counts.", "The d shell of Ca is wide enough to take in part of the neighbours' states, so its weight at the Fermi level can be too high.", "These states are calculated without spin–orbit coupling, which would split Sn 5p."], "structure": {"origin_choice": 2, "cell": {"a": 4.451, "c": 10.752}, "sites": [["Ca", "2c", 0.25, 0.25, 0.2426], ["Rh", "2a", 0.75, 0.25, 0], ["Rh", "2c", 0.25, 0.25, 0.6324], ["Sn", "2b", 0.75, 0.25, 0.5], ["Sn", "2c", 0.25, 0.25, 0.8729]], "relaxed_in": "r²SCAN", "starting_structure": "a calculated one from the Alexandria database"}, "values": {"filled_shells": {"Rh 4d": {"electrons_per_atom": 8.6, "centre_eV": -2.46, "lower_mark_eV": -4.1, "upper_mark_eV": -1.2}, "Sn 5s": {"electrons_per_atom": 1.4, "centre_eV": -7.93, "lower_mark_eV": -9.6, "upper_mark_eV": -3.5}, "Sn 5p": {"electrons_per_atom": 2.8, "centre_eV": -3.22, "lower_mark_eV": -5.6, "upper_mark_eV": -0.7}}, "states_at_the_fermi_level_per_eV_per_atom": 0.48, "mean_states_per_eV_per_atom_in_ranges_from_the_fermi_level": {"−1.5 to 0 eV": 0.53, "−0.3 to 0 eV": 0.46, "0 to 0.3 eV": 0.52, "0 to 1.5 eV": 0.49}, "shares_at_the_fermi_level_percent": {"Rh 4d": 37, "Sn 5p": 37, "Ca 3d": 15, "Sn 5s": 4, "the rest": 7}, "states_at_the_fermi_level_per_eV_per_atom_of_its_element": {"Ca 3d": 0.35, "Rh 4d": 0.45, "Sn 5s": 0.046, "Sn 5p": 0.44}}, "ground_state": {"method": "r²SCAN", "program": "our DFT code", "energy_above_hull_meV_per_atom": 0, "magnetic_order": "none"}, "notes_on_the_results": {"notes": ["Within 1.5 eV of the Fermi level the density of states, per eV and atom and averaged over about 0.1 eV, is highest (1.19) at the lower end of that range. Within 1.5 eV of the Fermi level it is lowest (0.37) at the upper end of that range."]}, "run_times": {"this_property": ["Our DFT code, r²SCAN single point with density of states, 2 runs (10 atoms, 256 k-points, 1,350-point k-mesh for the density of states): 17 to 22 s each on 16 vCPUs (AMD EPYC).", "Of these, the runs added for the analysis of the shells (methods run: r²SCAN) used 4.5 vCPU-minutes.", "Of these, the runs added for the analysis of the Fermi level (methods run: r²SCAN) used 5.9 vCPU-minutes.", "A calculation may also rest on runs that weren't added for it."]}}